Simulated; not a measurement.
{"formula": "C7H9BrCuN", "space_group": "C2/c", "property": "spin–orbit splittings at the band edges", "method": {"name": "r²SCAN with spin–orbit coupling", "program": "dft", "known_error": "In our tests on 11 semiconductors with no atom heavier than tellurium, r²SCAN's split-off energies were typically 5% under the measured ones (in Carrier and Wei, arXiv:cond-mat/0403409), while its gaps are usually too narrow, and its spin splittings have had only one test against measurement (Sakano et al., arXiv:1205.3005)."}, "notes": ["The bands, and so the gap, were made self-consistent with spin–orbit coupling, with no atom moved.", "The crystal has an inversion, which with time reversal keeps every level twofold, so no band's spins are split.", "The remaining notes are on the crystal's structure and ground state.", "r²SCAN binds monovalent Cu in halides too weakly against divalent Cu and the metal, by 0.3 to 0.5 eV for each Cu atom in our tests against measurement. So it makes the real CuCl, CuBr and CuI unstable, and halides with less Cu too stable.", "r²SCAN+rVV10 puts Cu's and Ag's filled d levels too high, so such a compound's gap is typically 0.6 to 1.1 eV too narrow, and can close."], "values": {"r²SCAN_gap_without_the_coupling_eV": 1.48, "r²SCAN_gap_with_the_coupling_eV": 1.47, "valence_top_at": "Γ", "conduction_bottom_at": "Γ", "valence_spin_splitting_meV": 0, "valence_spin_splitting_coefficient_α_eV_Å": 0, "conduction_spin_splitting_meV": 0, "conduction_spin_splitting_coefficient_α_eV_Å": 0}, "structure": {"cell": {"a": 13.174, "b": 14.903, "c": 7.913, "beta": 100.19}, "sites": [["N", "8f", 0.0973, 0.1874, 0.0525], ["H", "8f", 0.1116, 0.407, 0.3422], ["H", "8f", 0.0768, 0.3143, 0.5635], ["H", "8f", 0.0951, 0.2472, 0.287], ["H", "8f", 0.105, 0.1388, 0.8108], ["H", "8f", 0.0857, 0.4788, 0.1612], ["H", "8f", 0.2098, 0.3364, 0.6281], ["H", "8f", 0.163, 0.4201, 0.8887], ["H", "8f", 0.2138, 0.4495, 0.2478], ["H", "8f", 0.165, 0.2242, 0.5891], ["Cu", "8f", 0.0532, 0.0698, 0.1275], ["C", "8f", 0.1058, 0.2595, 0.1562], ["C", "8f", 0.1116, 0.1986, 0.8904], ["C", "8f", 0.1272, 0.345, 0.1024], ["C", "8f", 0.1348, 0.2811, 0.8244], ["C", "8f", 0.1347, 0.424, 0.2205], ["C", "8f", 0.1428, 0.3548, 0.9337], ["C", "8f", 0.1482, 0.2892, 0.6414], ["Br", "8f", 0.1326, 0.0396, 0.4344]], "relaxed_in": "r²SCAN+rVV10", "starting_structure": "a measured one from the Crystallography Open Database"}, "ground_state": {"method": "r²SCAN+rVV10", "program": "dft", "energy_above_hull_meV_per_atom": 156, "magnetic_order": "none"}, "notes_on_the_results": {"notes": ["Without the coupling, neither edge is a threefold level that lies clear of the other bands, so no split-off energy is given.", "The remaining notes are on the crystal's structure and ground state.", "Its volume ends 9% smaller than in the measured structure from which it began. The calculation leaves out thermal and zero-point expansion."]}, "run_times": {"this_property": ["r²SCAN single point, 2 runs (76 atoms): 10 s (12 k-points) and 23 s (60 k-points) on 16 vCPUs (AMD EPYC).", "r²SCAN single point with band energies, 2 runs (76 atoms, 12 k-points): 12 s (bands at 5 k-points) and 36 s (bands at 62 k-points) on 16 vCPUs (AMD EPYC).", "r²SCAN+SOC single point with band energies (76 atoms, 12 k-points, with a search for the band edges over many further k-points): 32 s on 16 vCPUs (Intel Xeon).", "Together these used 30 vCPU-minutes."]}}